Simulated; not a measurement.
{"formula": "MoN2", "space_group": "P-6m2", "property": "relaxed structure and formation energy", "method": {"name": "r²SCAN", "program": "dft", "known_error": "On compounds other than oxides and halides in our tests, it missed measured formation enthalpies by 0.06 eV per atom and volumes by 1.6% on average. Its competing phases and elements may have used any of our builds. Put on one zero, their energies agreed within 0.13 meV per atom in nine of ten, but about one magnetic run in fifty ended in another state."}, "notes": ["A learned potential took the relaxation's first steps, and DFT finished it. No distortion of lower symmetry was looked for, except any that an order of spins or orbitals brings, so the crystal may be unstable against one.", "The hull is built from a list of measured and predicted phases of these elements, in the same method. Most of those were relaxed by a learned potential and then loosely by DFT, which in a few left the potential's cell as it was.", "In our tests the cohesive energies of 22 transition metals missed by 0.4 eV per atom on average, and a compound carries its elements' errors in proportion.", "The formation energy is relative to bcc Mo and N₂ molecules."], "structure": {"cell": {"a": 2.906, "c": 3.876}, "sites": [["Mo", "1a", 0, 0, 0], ["N", "2h", "1/3", "2/3", 0.3205]], "relaxed_in": "r²SCAN", "before_relaxation": {"source": "a calculated one from the Open Quantum Materials Database", "space_group": "P-6m2", "cell": {"a": 2.912, "c": 3.89}, "sites": [["Mo", "1a", 0, 0, 0], ["N", "2h", "1/3", "2/3", 0.3214]]}}, "values": {"formation_energy_eV_per_atom": -0.399, "energy_above_hull_meV_per_atom": 41, "cohesive_energy_eV_per_atom": 5.47, "band_gap_eV": 1.04, "gap_is_direct": false, "least_direct_gap_eV": 1.3, "density_g_per_cm3": 7.26, "volume_Å3_per_atom": 9.45, "magnetic_order": "none", "dimensions_of_bonding": 3, "is_polar": false, "nearest_neighbours_Å": {"N–N": 1.39, "Mo–N": 2.09}, "neighbours": {"Mo": "6 N at 2.09 Å and 6 Mo at 2.91 Å [MoN₆ trigonal prism]", "N": "1 N at 1.39 Å and 3 Mo at 2.09 Å"}, "lowest_mixture_of_other_formulas": [{"formula": "Mo5N6", "space_group": "P6_3/mcm", "share_of_atoms": 0.733, "formation_energy_eV_per_atom": -0.595, "structure_is_by_analogy": true}, {"formula": "N2", "space_group": "Pa-3", "share_of_atoms": 0.267, "formation_energy_eV_per_atom": -0.016, "structure_is_from": "the Materials Project"}], "energy_above_that_mixture_meV_per_atom": 41}, "notes_on_the_results": {"notes": ["Through its 6 N, Mo shares edges with 6 Mo.", "Another structure of this formula, one built by analogy in space group P6_3/mmc, lies 10 meV per atom below the crystal. That structure has a formation energy of −0.409 eV per atom and 9.4 Å³ per atom, and is listed with 6 atoms in its primitive cell. On its own mesh of k-points, that structure's gap is 1.4 eV in r²SCAN.", "The relaxed crystal is itself among the listed phases, one built by analogy.", "No moments survive from a start with parallel spins.", "The band gap is indirect, from H to K. The least direct gap lies at K.", "At its size, the gap in r²SCAN is typically 20 to 40% too narrow, by our tests, and can be under half the real one."]}, "run_times": {"relaxation_and_ground_state": ["The learned potential PET-MAD, first guess at the structure, which DFT may not use (3 atoms): 15 s on 4 vCPUs (AMD EPYC).", "r²SCAN single point, 2 runs (3 atoms): 4 s (384 k-points, spin-polarised) and 6 s (1,690 k-points) on 4 vCPUs.", "r²SCAN relaxation (3 atoms, 384 k-points, 7 steps): 7 s on 4 vCPUs (Intel Xeon Platinum 8175M).", "r²SCAN single point with band energies, 2 runs (3 atoms, 384 k-points): 2 s (bands at 24 k-points) and 7 s (bands at 164 k-points) on 4 vCPUs.", "Together these used 2.7 vCPU-minutes."]}}